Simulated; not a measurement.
{"formula": "Ca2CeThP4", "space_group": "P2/m", "property": "band gap", "method": {"name": "HSE06, without phonons or spin–orbit coupling, but for the values that name the coupling", "program": "dft", "known_error": "In our three tests on gaps that end in an empty f level, HSE06 without spin–orbit coupling lay 0 to 1.1 eV above the measured optical gap."}, "notes": ["The change that spin–orbit coupling makes to the gap is from HSE06 made self-consistent with it.", "Coordinates of k are in the reciprocal axes of the conventional cell.", "The remaining notes are on the crystal's structure and ground state.", "r²SCAN leaves the 4f electron of trivalent Ce at the Fermi level, which can make an insulator a metal. A partly filled 4f shell has several states in r²SCAN, and a calculation can end in one that is up to 0.1 eV per atom above the lowest."], "caution": "The crystal's structure or ground state is in some doubt; see the notes after the results.", "values": {"band_gap_eV": 0.98, "gap_type": "direct", "valence_top_at": "Γ", "conduction_bottom_at": "Γ", "least_direct_gap_eV": 0.98, "band_gap_with_spin_orbit_eV": 0.94, "gap_type_with_spin_orbit": "indirect, but nearly direct", "least_direct_gap_with_spin_orbit_eV": 0.95}, "structure": {"cell": {"a": 7.091, "b": 4.159, "c": 7.199, "beta": 109.8}, "sites": [["Ca", "1a", 0, 0, 0], ["Ca", "1f", 0, 0.5, 0.5], ["Ce", "1e", 0.5, 0.5, 0], ["Th", "1g", 0.5, 0, 0.5], ["P", "2m", 0.2653, 0, 0.7588], ["P", "2n", 0.2618, 0.5, 0.2504]], "relaxed_in": "r²SCAN+rVV10", "starting_structure": "a calculated one from the Alexandria database"}, "ground_state": {"method": "r²SCAN+rVV10", "program": "dft", "energy_above_hull_meV_per_atom": 2, "band_gap_eV": 0.78, "band_gap_with_spin_orbit_eV": 0.71, "magnetic_order": "none"}, "notes_on_the_results": {"notes": ["The conduction bands are as low at the zone-boundary point k = (0.5, 0.5, −0.5), to within 0.01 eV.", "The remaining notes are on the crystal's structure and ground state.", "Its Ce comes out tetravalent, with no moment, which is doubtful in a compound without N, O, F or Cl: in our tests Ce was trivalent in all 30 such compounds that had a gap and a measured structure, though most of their formulas ask for that. So the real crystal, if it exists, may have moments on Ce, and then a narrower gap or none, whatever the method's usual error."]}, "run_times": {"this_property": ["HSE06 single point with band energies (8 atoms, 80 k-points, bands at 9 k-points): 2.5 min on 16 vCPUs (Intel Xeon).", "HSE06 single point (8 atoms, 16 k-points): 27 s on 16 vCPUs (Intel Xeon).", "HSE06+SOC single point (8 atoms, 16 k-points): 3.8 min on 16 vCPUs (Intel Xeon).", "Together these used 1.8 vCPU-hours."]}}